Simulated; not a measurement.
{"formula": "K2Pb(OH)6", "space_group": "R-3", "property": "point defect", "of": {"defect": "K vacancy"}, "method": {"name": "HSE06 supercell at one k-point, with the atoms held where r²SCAN left them after a search in PBEsol, and corrected for its size", "program": "VASP 6.6.1, with our DFT code for the band gap and the permittivities, and pydefect 0.10.1 for the correction", "known_error": "This sort of defect wasn't checked systematically, but donors' levels deeper than 0.1 eV were 0.3 eV from measured ones on average, and anion vacancies' 0.5 eV; it binds localised holes less deeply than our study in r²SCAN, by up to 2 eV in the widest gaps."}, "notes": ["Charges from +1 to −1 were calculated, in a supercell of 105 atoms whose images lie 11.0 Å apart. There, at one mean-value k-point, away from Γ, VASP relaxed five defect structures with PBEsol, and then, with r²SCAN, the best at each charge that the defect held. A relaxation stops, often at its first step in the second functional, once it is predicted to gain under 4 meV more in the first or 8 meV in the second, and that gain is counted. One that runs out of steps may have up to 50 meV left. The size correction (after Kumagai and Oba) uses a static permittivity of 7.0 to 7.9 by axis.", "In such a compound of Pb, HSE06's gap may be too wide as well as too narrow, and the levels' depths err with it.", "The remaining notes are on the crystal's structure and ground state.", "The gap in r²SCAN is typically 20 to 30% too narrow, by our tests."], "caution": "Some of these results are doubtful; see the notes after them.", "values": {"host_band_gap_eV": 3.79, "stable_charges": [0, -1], "further_charges_may_be_stable": true, "transition_levels": [{"charges": "0/-1", "above_valence_band_eV": 0.73, "below_conduction_band_eV": 3.06}]}, "structure": {"cell": {"a": 6.641, "c": 12.839}, "sites": [["K", "6c", 0, 0, 0.2875], ["Pb", "3a", 0, 0, 0], ["O", "18f", 0.0293, 0.4472, 0.762], ["H", "18f", 0.0018, 0.449, 0.1953]], "relaxed_in": "r²SCAN", "starting_structure": "a calculated one from the Materials Project"}, "ground_state": {"method": "r²SCAN", "program": "our DFT code", "energy_above_hull_meV_per_atom": 0, "magnetic_order": "none"}, "notes_on_the_results": {"notes": ["VASP then ran HSE06 on two of the defect's structures and on the perfect cell, with the atoms held. Those are the states that were stable in r²SCAN or might become so, and the hybrid hasn't tested any other charge. The valence-band top is the perfect cell's highest level, moved by r²SCAN's step from its k-point to the true top, and the gap of 3.8 eV is HSE06's by our DFT code. These values leave out spin–orbit coupling, which hardly changes the ground state's gap.", "As the Fermi level rises through the gap, the defect's charge goes from 0 to −1. (0/−1) lies 0.73 eV above the valence-band top and 3.06 eV below the conduction-band bottom. No positive state was found to be stable in the gap (but no starting structure put a second hole into the first one's distortion).", "Counting from the valence-band top, the study from r²SCAN's energies, in the same gap, has (0/−1) at 1.55 eV. That study's energy at a charge of 0 isn't plain r²SCAN's, whose self-interaction tends to spread a carrier. The trapped hole's energy is taken from its orbital, as calculated in the same structure without that carrier.", "At a charge of −1, its 9 nearest H (at first 2.74 to 3.20 Å away) move about 0.05 Å inwards, and its 9 nearest O (at first 2.80 to 3.06 Å away) move about 0.05 Å outwards. At a charge of 0, with one unpaired electron and 86% of the atoms' spin on one O, its 9 nearest H (at first 2.74 to 3.20 Å away) move by up to 0.1 Å outwards and 0.1 Å inwards, and its 9 nearest O (at first 2.80 to 3.06 Å away) move about 0.05 Å outwards.", "At a charge of 0, HSE06 leaves a force of 0.9 eV/Å, net of any in the perfect cell, on an atom, so that state might gain up to some tenths of an eV by relaxing. With self-interaction taken out, the study in r²SCAN traps a hole 1.55 eV from the valence-band top, at a charge of 0. Methods can differ by half an eV or more on such a carrier, even on one structure."]}, "run_times": {"this_property": ["Our DFT code, r²SCAN single point (15 atoms, 4×4×4 k-mesh): 5 s on 4 vCPUs (Intel Xeon).", "Our DFT code, HSE06 single point (15 atoms, 4×4×4 k-mesh): 23 s on 16 vCPUs (Intel Xeon).", "Our DFT code, r²SCAN single point with band energies (15 atoms, 5×5×5 k-mesh, bands at 4 k-points): 9 s on 4 vCPUs (Intel Xeon).", "Our DFT code, r²SCAN DFPT Γ-point phonons, permittivity and Born charges with their ground state (15 atoms, 80 k-points, further k-points of its own for the field's response): 22 s on 16 vCPUs (AMD EPYC).", "pydefect, finite-size charge corrections, 13 runs: 2 to 4 s each on 4 vCPUs, summing to 39 s.", "Its runs, timed or not, include those on the perfect crystal, and the semilocal search for the defect's structures."]}}